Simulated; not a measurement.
{"formula": "BaZrO3", "space_group": "Pm-3m", "property": "the electronic and static permittivities, Born charges and optical vibrations at Γ", "method": {"name": "the dielectric response, starting from the crystal as relaxed in HSE06+D3", "program": "our DFT code", "run_in": "HSE06+D3", "as_run": ["Our DFT code calculated the response to a field and the vibrations at Γ by perturbation theory in HSE06+D3, for the relaxed crystal."], "by_quantity": ["birefringence: HSE06+D3, of the electrons alone, at long wavelengths; in size", "refractive index: HSE06+D3, of the electrons alone, at long wavelengths"], "in_general": "Perturbation theory gives the electronic permittivity and, except in most magnets, the Born charges. Where it can't take the ground state's functional, another stands in. Harmonic vibrations give the ions' part. Against measurements, r²SCAN's electronic permittivity was typically 5% off (HSE06's 2%), at worst 31% high or 66% low, and the top frequency 3%. Across 120 crystals, r²SCAN's static permittivity was typically 4% off below 20, and 21% above. Our DFT code gives the electrons' response and force constants. A repeat uses VASP. Our own scripts take slopes where runs give only forces or Berry phases, impose symmetry and sum rules, find the modes, and apply Gonze and Lee's formulas."}, "notes": ["Our DFT code calculated the response to a field and the vibrations at Γ by perturbation theory in HSE06+D3, for the relaxed crystal."], "structure": {"cell": {"a": 4.16}, "sites": [["Ba", "1a", 0, 0, 0], ["Zr", "1b", 0.5, 0.5, 0.5], ["O", "3c", 0, 0.5, 0.5]], "relaxed_in": "HSE06+D3", "starting_structure": "a measured one from the Crystallography Open Database"}, "values": {"electronic_permittivity": 4.26, "static_permittivity": 46.8, "refractive_index": 2.063, "birefringence": 0, "lowest_optical_vibration_at_Γ_in_cm⁻¹": 109, "highest_vibration_at_Γ_without_the_longitudinal_shift_in_cm⁻¹": 526, "highest_vibration_at_Γ_with_the_longitudinal_shift_in_cm⁻¹": 724}, "notes_on_the_results": {"notes": ["Electronic permittivity ε∞, with the ions held: 4.26. Well below the gap and above the vibrations, the mean gives a refractive index of 2.063.", "Born charges in e, as means over directions: Ba +2.73, Zr +5.90, O −2.88 (principal values −4.62, −2.00 and −2.00).", "Static permittivity, with the ions free and the cell held: 46.8. Of the 42.6 that the ions add to the mean, 24.2 comes from the vibration at 109 cm⁻¹ (kinetic energy 45% Ba, 41% O and 14% Zr) and 16.4 from that at 210 cm⁻¹ (52% Zr and 43% O). The polar vibrations' mean frequency, weighted by what each adds and taken over inverse squares, is 133 cm⁻¹.", "Optical vibrations at Γ, without the longitudinal shift, in cm⁻¹: 109* (×3), 199 (×3), 210* (×3), 526* (×3). Those marked * are infrared-active. The lowest one's kinetic energy is 45% Ba, 41% O and 14% Zr, and the highest one's 98% O. With the field that a long polar wave brings, the highest frequency in any direction is 724 cm⁻¹, and that vibration's kinetic energy is 86% O and 13% Zr."]}, "run_times": {"this_calculation": ["Our DFT code, HSE06+D3 DFPT Γ-point phonons with their ground state (5 atoms, 128 k-points): 66 s on 16 vCPUs (Intel Xeon).", "Our DFT code, HSE06 single point (5 atoms, 32 k-points): 14 s on 16 vCPUs (Intel Xeon).", "Our DFT code, HSE06 DFPT permittivity and Born charges with their ground state (5 atoms, 32 k-points, 144-point k-mesh for the field's response in a reduced basis, 3×3×3 k-mesh for the exact exchange in that response): 2.5 min on 16 vCPUs (Intel Xeon).", "Together these used 61 vCPU-minutes."]}}